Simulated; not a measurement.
{"material": "amorphous Al₀.₈Si₀.₂O₀.₉₇N₀.₄₂ on GaN", "family": "amorphous insulators on GaN and silicon carbide", "design": {"channel": "GaN", "host": "Al", "guest": "Si", "share": 0.2, "nitrogen": 0.3}, "what": "one periodic stack of amorphous Al₀.₈Si₀.₂O₀.₉₇N₀.₄₂ and GaN(0001), with two interfaces", "formula": "Al46Ga120H18N146O61Si11", "method": "Quenched from the melt with the learned potential PET-MAD, and partly relaxed in r²SCAN with the channel's inner planes held. The barriers use this stack's line-up, HSE06 edges for the channel, and dielectric-dependent PBE0 edges for the vibrating glass. The channel is two mirrored halves, whose backs are capped with hydrogen and face each other across a gap.", "check_against_measurements": {"summary": "Barriers for holes were compared with 18 photoemission values from three groups, mostly of simple oxides on GaN. A change of insulator within one group's values was 0.63 eV off, against 1.03 eV for predicting no change, but among the metal oxides alone it was hardly better than predicting no change. Barriers for electrons failed the same check (1.6 eV off, no better than no change), and oxynitrides, the interface's own dipole and the other properties are unchecked.", "properties": {"barrier for holes": {"bar": "missed, with an error in a change of 0.63 eV, where 0.5 was allowed and predicting no change gives 1.03", "least_change_taken_as_resolved": "0.65 eV"}}, "failed": {"barrier for electrons": "an error in a change of 1.63 eV, against a bar of 0.50 and 1.60 for predicting no change"}}, "known_limit": "Against 12 measured cases on GaN and SiC, ten of this method's conduction edges were within about 0.8 eV, as often high as low. MgO's was about 3 eV too low, and that of an oxide of Al and Ti 1.5 eV too high. So a change in the barrier for electrons between insulators was no better than predicting none.", "caveats": ["By our own rule, a cell is partly crystallised if its cations' strongest Bragg peak is over half a perfect crystal's. Glassy ones have 0.15 to 0.4 of it, and some lie between.", "The hybrid's gaps of these glasses can miss those of real films by about 2 eV either way. Silica's is 9.9 eV against a measured 8.9 (Afanas'ev and Stesmans, 2000), and MgO's barriers on GaN are 2.3 eV for holes and 0.1 for electrons, against a measured 1.2 and 2.8 (Supardan and colleagues, 2019)."], "against_photoemission": "This very pair wasn't compared. In the check's Al₂O₃ on GaN, the insulator's conduction edge over the channel's valence edge is 0.13 eV above the median of 3 series of measurements (whose values span 0.8 eV), and the barrier for holes is within 0.1 eV of the median of 2 series of measurements (whose values span 0.8 eV). Nitrogen moves the valence edge, and this design may miss by another amount.", "quench_ps": 13.8, "partly_crystallised": false, "strongest_bragg_peak_of_the_cations": 0.271, "barriers_ev": {"electrons": 2.049, "holes": 0.701}, "r2scan_gap_at_one_k_point_ev": 1.136, "largest_force_left_ev_angstrom": 0.036, "structure_from_learned_potential": {"lattice_angstrom": [[9.567, 5.524, 0.0], [-9.567, 5.524, 0.0], [0.0, 0.0, 46.067]], "sites_fractional": [["Ga", 0.9928, 0.4972, 0.6115], ["Ga", 0.1664, 0.8419, 0.6082], ["Ga", 0.9982, 0.0019, 0.6088], ["Ga", 0.1682, 0.3379, 0.6103], ["Ga", 0.3276, 0.6709, 0.6095], ["Ga", 0.3347, 0.1695, 0.6055], ["Ga", 0.4974, 0.502, 0.6079], ["Ga", 0.6659, 0.8381, 0.6105], ["Ga", 0.5034, 0.0044, 0.6086], ["Ga", 0.6631, 0.3327, 0.608], ["Ga", 0.8276, 0.6625, 0.6092], ["Ga", 0.8386, 0.1692, 0.6103], ["N", 0.1591, 0.6686, 0.5964], ["N", 0.3351, 0.0027, 0.5939], ["N", 0.1668, 0.1699, 0.595], ["N", 0.3313, 0.5059, 0.5955], ["N", 0.4969, 0.8336, 0.5959], ["N", 0.4994, 0.3359, 0.5934], ["N", 0.6636, 0.6713, 0.5955], ["N", 0.8328, 0.0012, 0.5953], ["N", 0.6733, 0.1708, 0.595], ["N", 0.8316, 0.4962, 0.5948], ["N", 0.9959, 0.8337, 0.5959], ["N", 0.0015, 0.336, 0.5959], ["Ga", 0.165, 0.6662, 0.5533], ["Ga", 0.3339, 0.9999, 0.5519], ["Ga", 0.1662, 0.1674, 0.5525], ["Ga", 0.3327, 0.5006, 0.5529], ["Ga", 0.4997, 0.8329, 0.5531], ["Ga", 0.5006, 0.334, 0.5517], ["Ga", 0.6664, 0.6679, 0.553], ["Ga", 0.8329, 0.0002, 0.5529], ["Ga", 0.6683, 0.1676, 0.5528], ["Ga", 0.8338, 0.4992, 0.5527], ["Ga", 0.9991, 0.8331, 0.5529], ["Ga", 0.9999, 0.3338, 0.5534], ["N", 0.0, 0.5, 0.5388], ["N", 0.1667, 0.8333, 0.5388], ["N", 0.0, 0.0, 0.5388], ["N", 0.1667, 0.3333, 0.5388], ["N", 0.3333, 0.6667, 0.5388], ["N", 0.3333, 0.1667, 0.5388], ["N", 0.5, 0.5, 0.5388], ["N", 0.6667, 0.8333, 0.5388], ["N", 0.5, 0.0, 0.5388], ["N", 0.6667, 0.3333, 0.5388], ["N", 0.8333, 0.6667, 0.5388], ["N", 0.8333, 0.1667, 0.5388], ["Ga", 0.0, 0.5, 0.4963], ["Ga", 0.1667, 0.8333, 0.4963], ["Ga", 0.0, 0.0, 0.4963], ["Ga", 0.1667, 0.3333, 0.4963], ["Ga", 0.3333, 0.6667, 0.4963], ["Ga", 0.3333, 0.1667, 0.4963], ["Ga", 0.5, 0.5, 0.4963], ["Ga", 0.6667, 0.8333, 0.4963], ["Ga", 0.5, 0.0, 0.4963], ["Ga", 0.6667, 0.3333, 0.4963], ["Ga", 0.8333, 0.6667, 0.4963], ["Ga", 0.8333, 0.1667, 0.4963], ["N", 0.1667, 0.6667, 0.4824], ["N", 0.3333, 1.0, 0.4824], ["N", 0.1667, 0.1667, 0.4824], ["N", 0.3333, 0.5, 0.4824], ["N", 0.5, 0.8333, 0.4824], ["N", 0.5, 0.3333, 0.4824], ["N", 0.6667, 0.6667, 0.4824], ["N", 0.8333, 1.0, 0.4824], ["N", 0.6667, 0.1667, 0.4824], ["N", 0.8333, 0.5, 0.4824], ["N", 0.0, 0.8333, 0.4824], ["N", 1.0, 0.3333, 0.4824], ["Ga", 0.1667, 0.6667, 0.4399], ["Ga", 0.3333, 1.0, 0.4399], ["Ga", 0.1667, 0.1667, 0.4399], ["Ga", 0.3333, 0.5, 0.4399], ["Ga", 0.5, 0.8333, 0.4399], ["Ga", 0.5, 0.3333, 0.4399], ["Ga", 0.6667, 0.6667, 0.4399], ["Ga", 0.8333, 1.0, 0.4399], ["Ga", 0.6667, 0.1667, 0.4399], ["Ga", 0.8333, 0.5, 0.4399], ["Ga", 0.0, 0.8333, 0.4399], ["Ga", 1.0, 0.3333, 0.4399], ["N", 0.0, 0.5, 0.426], ["N", 0.1667, 0.8333, 0.426], ["N", 0.0, 0.0, 0.426], ["N", 0.1667, 0.3333, 0.426], ["N", 0.3333, 0.6667, 0.426], ["N", 0.3333, 0.1667, 0.426], ["N", 0.5, 0.5, 0.426], ["N", 0.6667, 0.8333, 0.426], ["N", 0.5, 0.0, 0.426], ["N", 0.6667, 0.3333, 0.426], ["N", 0.8333, 0.6667, 0.426], ["N", 0.8333, 0.1667, 0.426], ["Ga", 0.0, 0.5, 0.3835], ["Ga", 0.1667, 0.8333, 0.3835], ["Ga", 0.0, 0.0, 0.3835], ["Ga", 0.1667, 0.3333, 0.3835], ["Ga", 0.3333, 0.6667, 0.3835], ["Ga", 0.3333, 0.1667, 0.3835], ["Ga", 0.5, 0.5, 0.3835], ["Ga", 0.6667, 0.8333, 0.3835], ["Ga", 0.5, 0.0, 0.3835], ["Ga", 0.6667, 0.3333, 0.3835], ["Ga", 0.8333, 0.6667, 0.3835], ["Ga", 0.8333, 0.1667, 0.3835], ["N", 0.1667, 0.6667, 0.3696], ["N", 0.3333, 1.0, 0.3696], ["N", 0.1667, 0.1667, 0.3696], ["N", 0.3333, 0.5, 0.3696], ["N", 0.5, 0.8333, 0.3696], ["N", 0.5, 0.3333, 0.3696], ["N", 0.6667, 0.6667, 0.3696], ["N", 0.8333, 1.0, 0.3696], ["N", 0.6667, 0.1667, 0.3696], ["N", 0.8333, 0.5, 0.3696], ["N", 0.0, 0.8333, 0.3696], ["N", 1.0, 0.3333, 0.3696], ["H", 0.3333, 1.0, 0.3475], ["H", 0.1667, 0.1667, 0.3475], ["H", 0.3333, 0.5, 0.3475], ["H", 0.5, 0.8333, 0.3475], ["H", 0.6667, 0.6667, 0.3475], ["H", 0.6667, 0.1667, 0.3475], ["H", 0.8333, 0.5, 0.3475], ["H", 0.0, 0.8333, 0.3475], ["H", 1.0, 0.3333, 0.3475], ["Ga", 0.0061, 0.5043, 0.0023], ["Ga", 0.174, 0.8436, 0.9994], ["Ga", 0.9994, 0.0052, 0.0009], ["Ga", 0.1712, 0.3347, 0.0015], ["Ga", 0.3365, 0.6738, 0.0035], ["Ga", 0.3394, 0.1674, 0.9984], ["Ga", 0.4962, 0.5002, 0.9965], ["Ga", 0.6654, 0.8335, 0.0005], ["Ga", 0.5048, 0.0064, 0.0059], ["Ga", 0.6753, 0.352, 0.9954], ["Ga", 0.8415, 0.6738, 0.0006], ["Ga", 0.8353, 0.1692, 0.0026], ["N", 0.1684, 0.6743, 0.0148], ["N", 0.3347, 0.0044, 0.0159], ["N", 0.1701, 0.1678, 0.0138], ["N", 0.3358, 0.504, 0.0138], ["N", 0.5043, 0.8364, 0.0167], ["N", 0.5054, 0.3403, 0.0118], ["N", 0.667, 0.6644, 0.012], ["N", 0.832, 0.0003, 0.0151], ["N", 0.6738, 0.1825, 0.013], ["N", 0.8398, 0.5063, 0.0138], ["N", 0.0054, 0.8408, 0.0139], ["N", 0.0045, 0.3362, 0.0147], ["Ga", 0.1668, 0.6684, 0.057], ["Ga", 0.332, 0.0004, 0.0573], ["Ga", 0.1676, 0.1663, 0.0562], ["Ga", 0.3344, 0.5001, 0.0565], ["Ga", 0.5011, 0.8334, 0.058], ["Ga", 0.5012, 0.3344, 0.0549], ["Ga", 0.6659, 0.6654, 0.0555], ["Ga", 0.8331, 0.9994, 0.057], ["Ga", 0.6686, 0.1709, 0.0563], ["Ga", 0.8331, 0.5, 0.0562], ["Ga", 0.0011, 0.8343, 0.0564], ["Ga", 0.0011, 0.3339, 0.057], ["N", 0.0, 0.5, 0.0703], ["N", 0.1667, 0.8333, 0.0703], ["N", 0.0, 0.0, 0.0703], ["N", 0.1667, 0.3333, 0.0703], ["N", 0.3333, 0.6667, 0.0703], ["N", 0.3333, 0.1667, 0.0703], ["N", 0.5, 0.5, 0.0703], ["N", 0.6667, 0.8333, 0.0703], ["N", 0.5, 0.0, 0.0703], ["N", 0.6667, 0.3333, 0.0703], ["N", 0.8333, 0.6667, 0.0703], ["N", 0.8333, 0.1667, 0.0703], ["Ga", 0.0, 0.5, 0.1128], ["Ga", 0.1667, 0.8333, 0.1128], ["Ga", 0.0, 0.0, 0.1128], ["Ga", 0.1667, 0.3333, 0.1128], ["Ga", 0.3333, 0.6667, 0.1128], ["Ga", 0.3333, 0.1667, 0.1128], ["Ga", 0.5, 0.5, 0.1128], ["Ga", 0.6667, 0.8333, 0.1128], ["Ga", 0.5, 0.0, 0.1128], ["Ga", 0.6667, 0.3333, 0.1128], ["Ga", 0.8333, 0.6667, 0.1128], ["Ga", 0.8333, 0.1667, 0.1128], ["N", 0.1667, 0.6667, 0.1267], ["N", 0.3333, 1.0, 0.1267], ["N", 0.1667, 0.1667, 0.1267], ["N", 0.3333, 0.5, 0.1267], ["N", 0.5, 0.8333, 0.1267], ["N", 0.5, 0.3333, 0.1267], ["N", 0.6667, 0.6667, 0.1267], ["N", 0.8333, 1.0, 0.1267], ["N", 0.6667, 0.1667, 0.1267], ["N", 0.8333, 0.5, 0.1267], ["N", 0.0, 0.8333, 0.1267], ["N", 1.0, 0.3333, 0.1267], ["Ga", 0.1667, 0.6667, 0.1691], ["Ga", 0.3333, 1.0, 0.1691], ["Ga", 0.1667, 0.1667, 0.1691], ["Ga", 0.3333, 0.5, 0.1691], ["Ga", 0.5, 0.8333, 0.1691], ["Ga", 0.5, 0.3333, 0.1691], ["Ga", 0.6667, 0.6667, 0.1691], ["Ga", 0.8333, 1.0, 0.1691], ["Ga", 0.6667, 0.1667, 0.1691], ["Ga", 0.8333, 0.5, 0.1691], ["Ga", 0.0, 0.8333, 0.1691], ["Ga", 1.0, 0.3333, 0.1691], ["N", 0.0, 0.5, 0.183], ["N", 0.1667, 0.8333, 0.183], ["N", 0.0, 0.0, 0.183], ["N", 0.1667, 0.3333, 0.183], ["N", 0.3333, 0.6667, 0.183], ["N", 0.3333, 0.1667, 0.183], ["N", 0.5, 0.5, 0.183], ["N", 0.6667, 0.8333, 0.183], ["N", 0.5, 0.0, 0.183], ["N", 0.6667, 0.3333, 0.183], ["N", 0.8333, 0.6667, 0.183], ["N", 0.8333, 0.1667, 0.183], ["Ga", 0.0, 0.5, 0.2255], ["Ga", 0.1667, 0.8333, 0.2255], ["Ga", 0.0, 0.0, 0.2255], ["Ga", 0.1667, 0.3333, 0.2255], ["Ga", 0.3333, 0.6667, 0.2255], ["Ga", 0.3333, 0.1667, 0.2255], ["Ga", 0.5, 0.5, 0.2255], ["Ga", 0.6667, 0.8333, 0.2255], ["Ga", 0.5, 0.0, 0.2255], ["Ga", 0.6667, 0.3333, 0.2255], ["Ga", 0.8333, 0.6667, 0.2255], ["Ga", 0.8333, 0.1667, 0.2255], ["N", 0.1667, 0.6667, 0.2394], ["N", 0.3333, 1.0, 0.2394], ["N", 0.1667, 0.1667, 0.2394], ["N", 0.3333, 0.5, 0.2394], ["N", 0.5, 0.8333, 0.2394], ["N", 0.5, 0.3333, 0.2394], ["N", 0.6667, 0.6667, 0.2394], ["N", 0.8333, 1.0, 0.2394], ["N", 0.6667, 0.1667, 0.2394], ["N", 0.8333, 0.5, 0.2394], ["N", 0.0, 0.8333, 0.2394], ["N", 1.0, 0.3333, 0.2394], ["H", 0.3333, 1.0, 0.2615], ["H", 0.1667, 0.1667, 0.2615], ["H", 0.3333, 0.5, 0.2615], ["H", 0.5, 0.8333, 0.2615], ["H", 0.6667, 0.6667, 0.2615], ["H", 0.6667, 0.1667, 0.2615], ["H", 0.8333, 0.5, 0.2615], ["H", 0.0, 0.8333, 0.2615], ["H", 1.0, 0.3333, 0.2615], ["O", 0.6624, 0.5936, 0.7385], ["O", 0.6084, 0.4879, 0.8133], ["N", 0.3899, 0.1976, 0.7969], ["Al", 0.1366, 0.5963, 0.8315], ["Al", 0.0196, 0.1718, 0.6685], ["O", 0.999, 0.1151, 0.8694], ["Si", 0.7784, 0.7218, 0.7159], ["O", 0.915, 0.7207, 0.7279], ["O", 0.7458, 0.1805, 0.7025], ["Al", 0.7195, 0.315, 0.7175], ["O", 0.4804, 0.4648, 0.647], ["O", 0.9968, 0.47, 0.6526], ["O", 0.5787, 0.2958, 0.7435], ["O", 0.3384, 0.443, 0.8227], ["O", 0.0603, 0.8802, 0.8585], ["O", 0.8741, 0.9227, 0.8244], ["O", 0.0483, 0.5159, 0.8648], ["Al", 0.2281, 0.7719, 0.6695], ["Al", 0.1209, 0.0577, 0.8815], ["Si", 0.4865, 0.8229, 0.834], ["Al", 0.3913, 0.1272, 0.8352], ["Al", 0.111, 0.8037, 0.7157], ["O", 0.0964, 0.9329, 0.7996], ["O", 0.5566, 0.7074, 0.8361], ["O", 0.8204, 0.5366, 0.7773], ["O", 0.4215, 0.5734, 0.7232], ["Al", 0.4185, 0.2279, 0.7219], ["N", 0.1111, 0.1943, 0.8039], ["Si", 0.1342, 0.8656, 0.8278], ["Al", 0.0222, 0.8642, 0.9446], ["Al", 0.1951, 0.1147, 0.7813], ["Al", 0.8942, 0.1741, 0.8899], ["O", 0.8706, 0.1672, 0.9628], ["Al", 0.9361, 0.5887, 0.7478], ["N", 0.653, 0.6455, 0.6885], ["Al", 0.9276, 0.7442, 0.8827], ["Al", 0.0099, 0.5058, 0.9017], ["O", 0.0243, 0.0265, 0.6491], ["Si", 0.7943, 0.1437, 0.7793], ["Si", 0.4877, 0.1565, 0.6615], ["Si", 0.3732, 0.5636, 0.7579], ["O", 0.0111, 0.9029, 0.9075], ["O", 0.0145, 0.0057, 0.7566], ["Al", 0.6731, 0.4743, 0.8486], ["Al", 0.175, 0.6768, 0.9486], ["Al", 0.9708, 0.1052, 0.8298], ["O", 0.0737, 0.7041, 0.8215], ["Al", 0.1655, 0.0208, 0.6671], ["N", 0.3007, 0.8332, 0.7061], ["O", 0.335, 0.7062, 0.9638], ["O", 0.4902, 0.9933, 0.9671], ["N", 0.4933, 0.751, 0.9127], ["Al", 0.7363, 0.7501, 0.8284], ["O", 0.1075, 0.9493, 0.703], ["O", 0.8107, 0.2066, 0.8608], ["Al", 0.3292, 0.6319, 0.8942], ["Al", 0.3679, 0.0169, 0.9455], ["O", 0.7952, 0.6085, 0.6457], ["O", 0.9444, 0.2483, 0.7629], ["O", 0.9608, 0.9755, 0.9599], ["Al", 0.6772, 0.0529, 0.6676], ["Si", 0.4624, 0.9754, 0.7137], ["O", 0.7866, 0.8715, 0.7134], ["O", 0.5577, 0.1711, 0.844], ["O", 0.3405, 0.1636, 0.6492], ["O", 0.781, 0.6667, 0.8565], ["N", 0.6476, 0.8374, 0.9596], ["O", 0.2972, 0.9453, 0.8333], ["N", 0.4725, 0.0082, 0.7511], ["Al", 0.0901, 0.3378, 0.7897], ["Al", 0.6367, 0.8052, 0.6844], ["O", 0.1882, 0.6304, 0.9127], ["O", 0.6688, 0.8782, 0.6501], ["O", 0.7669, 0.7404, 0.7898], ["O", 0.2629, 0.1664, 0.7434], ["O", 0.763, 0.0236, 0.9103], ["Al", 0.6707, 0.5668, 0.7774], ["O", 0.7989, 0.4347, 0.8365], ["O", 0.8289, 0.1193, 0.8134], ["Al", 0.3576, 0.3273, 0.8785], ["N", 0.1801, 0.849, 0.956], ["O", 0.0529, 0.6894, 0.6852], ["N", 0.4623, 0.1216, 0.6977], ["O", 0.7534, 0.4491, 0.6912], ["N", 0.1743, 0.3422, 0.6519], ["Si", 0.5261, 0.9037, 0.769], ["O", 0.0463, 0.5024, 0.9623], ["Al", 0.833, 0.4117, 0.7991], ["N", 0.4056, 0.7307, 0.7609], ["O", 0.8881, 0.6977, 0.9603], ["Si", 0.3909, 0.5631, 0.8462], ["Al", 0.6585, 0.1044, 0.8305], ["Al", 0.0488, 0.3923, 0.7338], ["Al", 0.528, 0.1722, 0.7734], ["Al", 0.4863, 0.8495, 0.9474], ["O", 0.1658, 0.3194, 0.9604], ["O", 0.195, 0.8884, 0.6486], ["N", 0.344, 0.1636, 0.9578], ["N", 0.9094, 0.5973, 0.9083], ["O", 0.4696, 0.5013, 0.7732], ["N", 0.4597, 0.3732, 0.6981], ["N", 0.7105, 0.9957, 0.7597], ["O", 0.8543, 0.1526, 0.6515], ["Al", 0.5681, 0.6618, 0.9354], ["Al", 0.6488, 0.4877, 0.6651], ["O", 0.6085, 0.3114, 0.6484], ["N", 0.9767, 0.3314, 0.911], ["N", 0.704, 0.2271, 0.7902], ["O", 0.5312, 0.3915, 0.8703], ["O", 0.4539, 0.9632, 0.9171], ["Al", 0.9266, 0.9073, 0.787], ["Al", 0.5778, 0.9332, 0.8972], ["Si", 0.7913, 0.5673, 0.936], ["N", 0.5892, 0.9286, 0.7008], ["N", 0.3264, 0.6805, 0.8451], ["N", 0.9041, 0.4331, 0.7293], ["O", 0.1902, 0.1809, 0.6879], ["Al", 0.4263, 0.3782, 0.8026], ["Al", 0.2541, 0.6787, 0.7308], ["Al", 0.3302, 0.3285, 0.6674], ["O", 0.1173, 0.7066, 0.7472], ["O", 0.4528, 0.4911, 0.9553], ["Al", 0.9116, 0.374, 0.847], ["O", 0.6933, 0.625, 0.9227], ["O", 0.5803, 0.9386, 0.8594], ["O", 0.2445, 0.2264, 0.9081], ["N", 0.5369, 0.9305, 0.8062], ["Al", 0.0154, 0.3294, 0.9479], ["O", 0.9638, 0.1368, 0.7079], ["Al", 0.1644, 0.4929, 0.6661], ["Al", 0.0952, 0.087, 0.7223], ["Al", 0.3034, 0.2948, 0.9436], ["O", 0.2768, 0.1597, 0.859], ["Al", 0.8116, 0.9954, 0.9468], ["N", 0.1996, 0.4557, 0.7609], ["Al", 0.7718, 0.0393, 0.7213], ["Si", 0.5307, 0.5292, 0.7124], ["N", 0.3489, 0.4914, 0.8793], ["N", 0.0108, 0.4256, 0.8118], ["Al", 0.9419, 0.5076, 0.6877], ["N", 0.1524, 0.517, 0.7044], ["O", 0.2826, 0.6651, 0.6503], ["O", 0.7181, 0.4291, 0.957], ["N", 0.5233, 0.0373, 0.6482]]}, "structure_after_r2scan": {"lattice_angstrom": [[9.567, 5.524, 0.0], [-9.567, 5.524, 0.0], [0.0, 0.0, 46.067]], "sites_fractional": [["Ga", 0.9918, 0.4926, 0.6114], ["Ga", 0.1659, 0.8374, 0.6081], ["Ga", 0.9971, 0.9973, 0.6085], ["Ga", 0.1671, 0.3328, 0.6101], ["Ga", 0.3265, 0.6662, 0.6095], ["Ga", 0.3343, 0.1658, 0.6056], ["Ga", 0.4968, 0.4978, 0.6082], ["Ga", 0.6652, 0.8335, 0.6103], ["Ga", 0.5029, 0.0004, 0.6082], ["Ga", 0.6625, 0.329, 0.6082], ["Ga", 0.8259, 0.6576, 0.6093], ["Ga", 0.8377, 0.1651, 0.6104], ["N", 0.1585, 0.6647, 0.5962], ["N", 0.3345, 0.9995, 0.5938], ["N", 0.1662, 0.1655, 0.5949], ["N", 0.3307, 0.5019, 0.5955], ["N", 0.4959, 0.8294, 0.5957], ["N", 0.499, 0.3322, 0.5934], ["N", 0.6624, 0.6671, 0.5954], ["N", 0.8321, 0.9977, 0.5952], ["N", 0.6732, 0.1678, 0.5948], ["N", 0.8312, 0.4922, 0.5946], ["N", 0.9949, 0.8292, 0.5958], ["N", 0.0007, 0.3318, 0.5958], ["Ga", 0.1649, 0.6657, 0.5533], ["Ga", 0.3338, 0.9998, 0.552], ["Ga", 0.1663, 0.1671, 0.5525], ["Ga", 0.3328, 0.5003, 0.5531], ["Ga", 0.4995, 0.8324, 0.5531], ["Ga", 0.5006, 0.3337, 0.5518], ["Ga", 0.6662, 0.6673, 0.5531], ["Ga", 0.8328, 0.9999, 0.553], ["Ga", 0.6686, 0.1676, 0.5528], ["Ga", 0.8337, 0.4987, 0.5528], ["Ga", 0.9989, 0.8325, 0.5531], ["Ga", 0.9997, 0.3332, 0.5534], ["N", 0.0, 0.5, 0.5388], ["N", 0.1667, 0.8333, 0.5388], ["N", 0.0, 0.0, 0.5388], ["N", 0.1667, 0.3333, 0.5388], ["N", 0.3333, 0.6667, 0.5388], ["N", 0.3333, 0.1667, 0.5388], ["N", 0.5, 0.5, 0.5388], ["N", 0.6667, 0.8333, 0.5388], ["N", 0.5, 0.0, 0.5388], ["N", 0.6667, 0.3333, 0.5388], ["N", 0.8333, 0.6667, 0.5388], ["N", 0.8333, 0.1667, 0.5388], ["Ga", 0.0, 0.5, 0.4963], ["Ga", 0.1667, 0.8333, 0.4963], ["Ga", 0.0, 0.0, 0.4963], ["Ga", 0.1667, 0.3333, 0.4963], ["Ga", 0.3333, 0.6667, 0.4963], ["Ga", 0.3333, 0.1667, 0.4963], ["Ga", 0.5, 0.5, 0.4963], ["Ga", 0.6667, 0.8333, 0.4963], ["Ga", 0.5, 0.0, 0.4963], ["Ga", 0.6667, 0.3333, 0.4963], ["Ga", 0.8333, 0.6667, 0.4963], ["Ga", 0.8333, 0.1667, 0.4963], ["N", 0.1667, 0.6667, 0.4824], ["N", 0.3333, 1.0, 0.4824], ["N", 0.1667, 0.1667, 0.4824], ["N", 0.3333, 0.5, 0.4824], ["N", 0.5, 0.8333, 0.4824], ["N", 0.5, 0.3333, 0.4824], ["N", 0.6667, 0.6667, 0.4824], ["N", 0.8333, 1.0, 0.4824], ["N", 0.6667, 0.1667, 0.4824], ["N", 0.8333, 0.5, 0.4824], ["N", 0.0, 0.8333, 0.4824], ["N", 1.0, 0.3333, 0.4824], ["Ga", 0.1667, 0.6667, 0.4399], ["Ga", 0.3333, 1.0, 0.4399], ["Ga", 0.1667, 0.1667, 0.4399], ["Ga", 0.3333, 0.5, 0.4399], ["Ga", 0.5, 0.8333, 0.4399], ["Ga", 0.5, 0.3333, 0.4399], ["Ga", 0.6667, 0.6667, 0.4399], ["Ga", 0.8333, 1.0, 0.4399], ["Ga", 0.6667, 0.1667, 0.4399], ["Ga", 0.8333, 0.5, 0.4399], ["Ga", 0.0, 0.8333, 0.4399], ["Ga", 1.0, 0.3333, 0.4399], ["N", 0.0, 0.5, 0.426], ["N", 0.1667, 0.8333, 0.426], ["N", 0.0, 0.0, 0.426], ["N", 0.1667, 0.3333, 0.426], ["N", 0.3333, 0.6667, 0.426], ["N", 0.3333, 0.1667, 0.426], ["N", 0.5, 0.5, 0.426], ["N", 0.6667, 0.8333, 0.426], ["N", 0.5, 0.0, 0.426], ["N", 0.6667, 0.3333, 0.426], ["N", 0.8333, 0.6667, 0.426], ["N", 0.8333, 0.1667, 0.426], ["Ga", 0.0, 0.5, 0.3835], ["Ga", 0.1667, 0.8333, 0.3835], ["Ga", 0.0, 0.0, 0.3835], ["Ga", 0.1667, 0.3333, 0.3835], ["Ga", 0.3333, 0.6667, 0.3835], ["Ga", 0.3333, 0.1667, 0.3835], ["Ga", 0.5, 0.5, 0.3835], ["Ga", 0.6667, 0.8333, 0.3835], ["Ga", 0.5, 0.0, 0.3835], ["Ga", 0.6667, 0.3333, 0.3835], ["Ga", 0.8333, 0.6667, 0.3835], ["Ga", 0.8333, 0.1667, 0.3835], ["N", 0.1667, 0.6667, 0.3696], ["N", 0.3333, 1.0, 0.3696], ["N", 0.1667, 0.1667, 0.3696], ["N", 0.3333, 0.5, 0.3696], ["N", 0.5, 0.8333, 0.3696], ["N", 0.5, 0.3333, 0.3696], ["N", 0.6667, 0.6667, 0.3696], ["N", 0.8333, 1.0, 0.3696], ["N", 0.6667, 0.1667, 0.3696], ["N", 0.8333, 0.5, 0.3696], ["N", 0.0, 0.8333, 0.3696], ["N", 1.0, 0.3333, 0.3696], ["H", 0.3333, 1.0, 0.3475], ["H", 0.1667, 0.1667, 0.3475], ["H", 0.3333, 0.5, 0.3475], ["H", 0.5, 0.8333, 0.3475], ["H", 0.6667, 0.6667, 0.3475], ["H", 0.6667, 0.1667, 0.3475], ["H", 0.8333, 0.5, 0.3475], ["H", 0.0, 0.8333, 0.3475], ["H", 1.0, 0.3333, 0.3475], ["Ga", 0.0045, 0.5013, 0.0018], ["Ga", 0.1731, 0.8408, 0.9988], ["Ga", 0.9985, 0.0027, 0.0003], ["Ga", 0.1704, 0.3327, 0.001], ["Ga", 0.3355, 0.6715, 0.003], ["Ga", 0.3389, 0.1645, 0.9979], ["Ga", 0.4952, 0.4975, 0.9963], ["Ga", 0.6638, 0.8305, 0.0001], ["Ga", 0.5036, 0.0037, 0.0053], ["Ga", 0.6738, 0.3495, 0.9952], ["Ga", 0.8404, 0.6711, 0.0003], ["Ga", 0.8341, 0.1662, 0.0022], ["N", 0.1672, 0.6715, 0.0146], ["N", 0.3339, 0.0016, 0.0156], ["N", 0.1692, 0.1657, 0.0135], ["N", 0.3349, 0.5021, 0.0137], ["N", 0.5031, 0.8342, 0.0165], ["N", 0.5042, 0.338, 0.0119], ["N", 0.6664, 0.6621, 0.012], ["N", 0.8313, 0.9979, 0.0149], ["N", 0.6727, 0.1797, 0.0128], ["N", 0.8391, 0.5043, 0.0136], ["N", 0.0048, 0.8388, 0.0136], ["N", 0.0034, 0.3336, 0.0145], ["Ga", 0.1665, 0.6682, 0.0567], ["Ga", 0.3318, 0.0002, 0.057], ["Ga", 0.1673, 0.166, 0.056], ["Ga", 0.3343, 0.5, 0.0563], ["Ga", 0.5008, 0.8331, 0.0577], ["Ga", 0.501, 0.3342, 0.0548], ["Ga", 0.6658, 0.6651, 0.0554], ["Ga", 0.833, 0.9991, 0.0568], ["Ga", 0.6683, 0.1706, 0.056], ["Ga", 0.8331, 0.4998, 0.0561], ["Ga", 0.0012, 0.8343, 0.0561], ["Ga", 0.001, 0.3336, 0.0568], ["N", 0.0, 0.5, 0.0703], ["N", 0.1667, 0.8333, 0.0703], ["N", 0.0, 0.0, 0.0703], ["N", 0.1667, 0.3333, 0.0703], ["N", 0.3333, 0.6667, 0.0703], ["N", 0.3333, 0.1667, 0.0703], ["N", 0.5, 0.5, 0.0703], ["N", 0.6667, 0.8333, 0.0703], ["N", 0.5, 0.0, 0.0703], ["N", 0.6667, 0.3333, 0.0703], ["N", 0.8333, 0.6667, 0.0703], ["N", 0.8333, 0.1667, 0.0703], ["Ga", 0.0, 0.5, 0.1128], ["Ga", 0.1667, 0.8333, 0.1128], ["Ga", 0.0, 0.0, 0.1128], ["Ga", 0.1667, 0.3333, 0.1128], ["Ga", 0.3333, 0.6667, 0.1128], ["Ga", 0.3333, 0.1667, 0.1128], ["Ga", 0.5, 0.5, 0.1128], ["Ga", 0.6667, 0.8333, 0.1128], ["Ga", 0.5, 0.0, 0.1128], ["Ga", 0.6667, 0.3333, 0.1128], ["Ga", 0.8333, 0.6667, 0.1128], ["Ga", 0.8333, 0.1667, 0.1128], ["N", 0.1667, 0.6667, 0.1267], ["N", 0.3333, 1.0, 0.1267], ["N", 0.1667, 0.1667, 0.1267], ["N", 0.3333, 0.5, 0.1267], ["N", 0.5, 0.8333, 0.1267], ["N", 0.5, 0.3333, 0.1267], ["N", 0.6667, 0.6667, 0.1267], ["N", 0.8333, 1.0, 0.1267], ["N", 0.6667, 0.1667, 0.1267], ["N", 0.8333, 0.5, 0.1267], ["N", 0.0, 0.8333, 0.1267], ["N", 1.0, 0.3333, 0.1267], ["Ga", 0.1667, 0.6667, 0.1691], ["Ga", 0.3333, 1.0, 0.1691], ["Ga", 0.1667, 0.1667, 0.1691], ["Ga", 0.3333, 0.5, 0.1691], ["Ga", 0.5, 0.8333, 0.1691], ["Ga", 0.5, 0.3333, 0.1691], ["Ga", 0.6667, 0.6667, 0.1691], ["Ga", 0.8333, 1.0, 0.1691], ["Ga", 0.6667, 0.1667, 0.1691], ["Ga", 0.8333, 0.5, 0.1691], ["Ga", 0.0, 0.8333, 0.1691], ["Ga", 1.0, 0.3333, 0.1691], ["N", 0.0, 0.5, 0.183], ["N", 0.1667, 0.8333, 0.183], ["N", 0.0, 0.0, 0.183], ["N", 0.1667, 0.3333, 0.183], ["N", 0.3333, 0.6667, 0.183], ["N", 0.3333, 0.1667, 0.183], ["N", 0.5, 0.5, 0.183], ["N", 0.6667, 0.8333, 0.183], ["N", 0.5, 0.0, 0.183], ["N", 0.6667, 0.3333, 0.183], ["N", 0.8333, 0.6667, 0.183], ["N", 0.8333, 0.1667, 0.183], ["Ga", 0.0, 0.5, 0.2255], ["Ga", 0.1667, 0.8333, 0.2255], ["Ga", 0.0, 0.0, 0.2255], ["Ga", 0.1667, 0.3333, 0.2255], ["Ga", 0.3333, 0.6667, 0.2255], ["Ga", 0.3333, 0.1667, 0.2255], ["Ga", 0.5, 0.5, 0.2255], ["Ga", 0.6667, 0.8333, 0.2255], ["Ga", 0.5, 0.0, 0.2255], ["Ga", 0.6667, 0.3333, 0.2255], ["Ga", 0.8333, 0.6667, 0.2255], ["Ga", 0.8333, 0.1667, 0.2255], ["N", 0.1667, 0.6667, 0.2394], ["N", 0.3333, 1.0, 0.2394], ["N", 0.1667, 0.1667, 0.2394], ["N", 0.3333, 0.5, 0.2394], ["N", 0.5, 0.8333, 0.2394], ["N", 0.5, 0.3333, 0.2394], ["N", 0.6667, 0.6667, 0.2394], ["N", 0.8333, 1.0, 0.2394], ["N", 0.6667, 0.1667, 0.2394], ["N", 0.8333, 0.5, 0.2394], ["N", 0.0, 0.8333, 0.2394], ["N", 1.0, 0.3333, 0.2394], ["H", 0.3333, 1.0, 0.2615], ["H", 0.1667, 0.1667, 0.2615], ["H", 0.3333, 0.5, 0.2615], ["H", 0.5, 0.8333, 0.2615], ["H", 0.6667, 0.6667, 0.2615], ["H", 0.6667, 0.1667, 0.2615], ["H", 0.8333, 0.5, 0.2615], ["H", 0.0, 0.8333, 0.2615], ["H", 1.0, 0.3333, 0.2615], ["O", 0.6558, 0.58, 0.7385], ["O", 0.6024, 0.4747, 0.8132], ["N", 0.3847, 0.1824, 0.7966], ["Al", 0.1306, 0.5813, 0.8311], ["Al", 0.0169, 0.1608, 0.6687], ["O", 0.9943, 0.1021, 0.8692], ["Si", 0.7719, 0.7084, 0.7159], ["O", 0.9082, 0.7064, 0.7278], ["O", 0.7414, 0.167, 0.7024], ["Al", 0.7168, 0.3024, 0.7175], ["O", 0.4756, 0.4543, 0.6469], ["O", 0.9942, 0.4607, 0.6519], ["O", 0.5735, 0.2796, 0.743], ["O", 0.3322, 0.4266, 0.8229], ["O", 0.0556, 0.8652, 0.8582], ["O", 0.8702, 0.9067, 0.8248], ["O", 0.0411, 0.5049, 0.8644], ["Al", 0.2204, 0.7588, 0.6694], ["Al", 0.1154, 0.0435, 0.8808], ["Si", 0.4812, 0.8069, 0.8335], ["Al", 0.3861, 0.1125, 0.8351], ["Al", 0.104, 0.7901, 0.7157], ["O", 0.0925, 0.9183, 0.7993], ["O", 0.5513, 0.6916, 0.8356], ["O", 0.8122, 0.5207, 0.7775], ["O", 0.4091, 0.5493, 0.7225], ["Al", 0.4138, 0.2131, 0.7217], ["N", 0.1014, 0.1751, 0.8033], ["Si", 0.1298, 0.8509, 0.8275], ["Al", 0.0195, 0.8568, 0.944], ["Al", 0.1901, 0.0999, 0.7811], ["Al", 0.8919, 0.1638, 0.8895], ["O", 0.8686, 0.1604, 0.9625], ["Al", 0.9298, 0.5756, 0.7483], ["N", 0.6472, 0.6324, 0.6886], ["Al", 0.9231, 0.7313, 0.8823], ["Al", 0.0073, 0.4964, 0.9014], ["O", 0.0232, 0.0176, 0.6486], ["Si", 0.7871, 0.126, 0.7791], ["Si", 0.4837, 0.1451, 0.6614], ["Si", 0.3654, 0.5462, 0.7574], ["O", 0.007, 0.8921, 0.9069], ["O", 0.0096, 0.9885, 0.7562], ["Al", 0.6675, 0.4593, 0.8484], ["Al", 0.1728, 0.6699, 0.9478], ["Al", 0.9632, 0.0895, 0.8298], ["O", 0.07, 0.69, 0.8207], ["Al", 0.1627, 0.01, 0.6673], ["N", 0.2938, 0.818, 0.7057], ["O", 0.3326, 0.7002, 0.9633], ["O", 0.4871, 0.9857, 0.9666], ["N", 0.4911, 0.7427, 0.9122], ["Al", 0.7317, 0.7347, 0.8281], ["O", 0.1029, 0.9365, 0.7027], ["O", 0.8066, 0.1933, 0.8605], ["Al", 0.327, 0.6218, 0.8937], ["Al", 0.367, 0.0111, 0.9448], ["O", 0.7855, 0.5959, 0.6451], ["O", 0.9369, 0.2317, 0.7626], ["O", 0.9588, 0.9693, 0.9594], ["Al", 0.6746, 0.0432, 0.6678], ["Si", 0.4556, 0.9595, 0.7134], ["O", 0.7824, 0.8588, 0.7127], ["O", 0.5517, 0.1543, 0.8437], ["O", 0.337, 0.1536, 0.6488], ["O", 0.7763, 0.6518, 0.8563], ["N", 0.645, 0.831, 0.9592], ["O", 0.2924, 0.9309, 0.8334], ["N", 0.4668, 0.9926, 0.7507], ["Al", 0.0828, 0.3207, 0.7895], ["Al", 0.6333, 0.7934, 0.6842], ["O", 0.1862, 0.6219, 0.9121], ["O", 0.6666, 0.8671, 0.6498], ["O", 0.7624, 0.7278, 0.7894], ["O", 0.2581, 0.1541, 0.7431], ["O", 0.7601, 0.0136, 0.9099], ["Al", 0.6648, 0.5534, 0.7774], ["O", 0.7917, 0.4187, 0.8359], ["O", 0.8203, 0.1, 0.8132], ["Al", 0.3532, 0.3141, 0.8785], ["N", 0.1785, 0.8432, 0.9554], ["O", 0.0458, 0.6775, 0.6848], ["N", 0.453, 0.1044, 0.6972], ["O", 0.7534, 0.4355, 0.6907], ["N", 0.1717, 0.3314, 0.6516], ["Si", 0.5194, 0.8868, 0.7684], ["O", 0.0444, 0.4962, 0.9619], ["Al", 0.8267, 0.3946, 0.7986], ["N", 0.4001, 0.7145, 0.7591], ["O", 0.8859, 0.6915, 0.9601], ["Si", 0.3861, 0.5479, 0.8462], ["Al", 0.6518, 0.0881, 0.8297], ["Al", 0.0403, 0.3765, 0.7342], ["Al", 0.5219, 0.1562, 0.773], ["Al", 0.4837, 0.8428, 0.9466], ["O", 0.1644, 0.3136, 0.9601], ["O", 0.1921, 0.8785, 0.6484], ["N", 0.3445, 0.1583, 0.9575], ["N", 0.9068, 0.588, 0.9082], ["O", 0.4633, 0.4861, 0.773], ["N", 0.4605, 0.3593, 0.6972], ["N", 0.7037, 0.9784, 0.7594], ["O", 0.8523, 0.1426, 0.6513], ["Al", 0.5657, 0.6544, 0.935], ["Al", 0.645, 0.4739, 0.6656], ["O", 0.603, 0.3004, 0.6481], ["N", 0.9736, 0.322, 0.9105], ["N", 0.6971, 0.2099, 0.7899], ["O", 0.5262, 0.3764, 0.8702], ["O", 0.4524, 0.9558, 0.9165], ["Al", 0.9232, 0.8952, 0.7872], ["Al", 0.575, 0.9236, 0.8964], ["Si", 0.7898, 0.5605, 0.9357], ["N", 0.5834, 0.9147, 0.7002], ["N", 0.3212, 0.6649, 0.8451], ["N", 0.898, 0.4196, 0.7302], ["O", 0.1866, 0.17, 0.6878], ["Al", 0.4206, 0.3631, 0.8025], ["Al", 0.2457, 0.6634, 0.7305], ["Al", 0.3274, 0.3178, 0.6674], ["O", 0.1107, 0.6927, 0.7469], ["O", 0.4514, 0.4853, 0.9552], ["Al", 0.9058, 0.3606, 0.8468], ["O", 0.6919, 0.6186, 0.9225], ["O", 0.5759, 0.9236, 0.8587], ["O", 0.2394, 0.215, 0.908], ["N", 0.5293, 0.9122, 0.8056], ["Al", 0.0133, 0.3222, 0.9474], ["O", 0.9584, 0.1217, 0.7076], ["Al", 0.1594, 0.4803, 0.6657], ["Al", 0.0905, 0.0735, 0.7223], ["Al", 0.3011, 0.2872, 0.943], ["O", 0.2722, 0.1455, 0.8591], ["Al", 0.809, 0.9883, 0.9464], ["N", 0.1921, 0.4377, 0.7604], ["Al", 0.7658, 0.0242, 0.7212], ["Si", 0.5249, 0.514, 0.7122], ["N", 0.3454, 0.4789, 0.8795], ["N", 0.0048, 0.4104, 0.8115], ["Al", 0.944, 0.4947, 0.6889], ["N", 0.1377, 0.5009, 0.7038], ["O", 0.2769, 0.6536, 0.6501], ["O", 0.7157, 0.4225, 0.9568], ["N", 0.5227, 0.0291, 0.6477]]}, "definitions": "The barrier for holes is the channel's valence edge less the insulator's, and that for electrons is the insulator's conduction edge less the channel's. By our own rule, the glass's valence edge passes over one filled level for every 20 anions, which in oxides usually puts it 0.2 to 0.7 eV under the highest, and with nitrogen can put it further. Its conduction edge passes over up to as many empty levels that are spread over fewer than ten atoms.", "run_times": ["r²SCAN and HSE06 on the channel's crystal (4 atoms): 11 s on 16 vCPUs (Intel Xeon).", "melt, quench and vibrations of the glass with PET-MAD, 6 runs (127 atoms): 1,505 to 2,962 s each on 4 vCPUs (AMD EPYC, Intel Xeon).", "r²SCAN relaxation of the glass in the DFT code, 6 runs (127 atoms): 155 to 329 s each on 16 vCPUs (Intel Xeon).", "levels of the glass in the DFT code, once with HSE06 and twice with dielectric-dependent PBE0, 6 runs (127 atoms): 204 to 456 s each on 16 vCPUs (Intel Xeon).", "melt and quench of the insulator on the channel with PET-MAD, 10 runs (312 atoms): 1,148 to 1,841 s each on 16 vCPUs (AMD EPYC).", "r²SCAN relaxation of the stack in the DFT code, 10 runs (402 atoms): 343 to 545 s each on 16 vCPUs (AMD EPYC, Intel Xeon)."]}